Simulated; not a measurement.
{"formula": "Ag3P11", "space_group": "Cm", "property": "Seebeck coefficient against doping and temperature", "of": {"carriers": "electrons"}, "method": {"name": "Boltzmann equation at a constant relaxation time, on r²SCAN's bands with spin–orbit coupling", "program": "The DFT code and BoltzTraP2 26.3.1", "known_error": "In our tests on 18 doped crystals with gaps under 1 eV in r²SCAN, it missed 76 measured coefficients by 24 μV/K in the median, and nine in ten by under 100."}, "notes": ["BoltzTraP2 interpolated the bands from 458 k-points that symmetry leaves distinct, and misses further points near the edges by about 1 meV.", "Each mass is that of one parabolic band with as many electrons and the same conductivity or Seebeck coefficient. Those are of the electrons alone, and count the undoped crystal's own among them.", "The values without an axis are for grains of all orientations side by side. In so low a symmetry the axes are the conductivity's principal ones, which are found anew at each doping and temperature.", "While one sign of carrier conducts, the coefficient depends on how the relaxation time changes with energy, and not on its length. The second set of values has scattering in proportion to the density of states, which in doped crystals missed measurements by more, nearly always falling short, and sometimes had the wrong sign.", "The highest power factor is sought among the dopings of 10¹⁷ to 10²¹ per cm³ that give the coefficient the carriers' own sign, and leave the Fermi level within 0.5 eV of the gap.", "Doping only moves the Fermi level in the static crystal's bands, which is crude at 10²¹ per cm³. Phonon drag and polarons are left out, and whether the crystal can be so doped or so heated isn't calculated."], "caution": "Some of these results are doubtful; see the notes after them.", "structure": {"cell": {"a": 13.049, "b": 7.587, "c": 6.637, "beta": 118.92}, "sites": [["Ag", "2a", 0, 0, 0], ["Ag", "2a", 0.2921, 0, 0.0269], ["Ag", "2a", 0.589, 0, 0.7982], ["P", "2a", 0.0832, 0, 0.7245], ["P", "2a", 0.4917, 0, 0.0485], ["P", "2a", 0.8104, 0, 0.0399], ["P", "4b", 0.0209, 0.2443, 0.5272], ["P", "4b", 0.0802, 0.2713, 0.2622], ["P", "4b", 0.2627, 0.3507, 0.498], ["P", "4b", 0.3333, 0.2775, 0.2676]], "relaxed_in": "r²SCAN", "starting_structure": "a measured one from the Crystallography Open Database"}, "values": {"net_doping_per_cm3": [1e+18, 1e+19, 1e+20, 1e+21], "seebeck_coefficient_microvolt_per_K": {"300 K": [-561, -364, -181, -49], "600 K": [-654, -456, -262, -92], "900 K": [-546, -504, -309, -126]}, "seebeck_coefficient_with_scattering_by_density_of_states_microvolt_per_K": {"300 K": [-493, -297, -120, -16], "600 K": [-590, -393, -202, -52], "900 K": [26, -434, -254, -83]}, "seebeck_coefficient_by_axis_microvolt_per_K": {"best conducting": {"300 K": [-563, -366, -182, -46], "600 K": [-652, -454, -260, -87], "900 K": [-565, -499, -304, -121]}, "second": {"300 K": [-562, -365, -182, -53], "600 K": [-659, -461, -268, -97], "900 K": [-530, -508, -314, -128]}, "third": {"300 K": [-555, -358, -174, -51], "600 K": [-650, -452, -259, -95], "900 K": [-530, -506, -313, -137]}}, "conductivity_over_relaxation_time_1e18_per_ohm_m_s": {"300 K": [0.045, 0.45, 4.2, 29], "600 K": [0.035, 0.35, 3.4, 25], "900 K": [0.034, 0.28, 2.8, 22]}, "conductivity_over_relaxation_time_by_axis_1e18_per_ohm_m_s": {"best conducting": {"300 K": [0.064, 0.64, 6.1, 42], "600 K": [0.051, 0.5, 4.9, 36], "900 K": [0.047, 0.4, 3.9, 31]}, "second": {"300 K": [0.042, 0.42, 4.0, 28], "600 K": [0.034, 0.34, 3.3, 25], "900 K": [0.034, 0.28, 2.7, 22]}, "third": {"300 K": [0.029, 0.29, 2.6, 17], "600 K": [0.022, 0.21, 2.1, 15], "900 K": [0.021, 0.17, 1.7, 14]}}, "undoped_seebeck_coefficient_microvolt_per_K": {"600 K": 185, "900 K": 127}, "undoped_seebeck_coefficient_with_scattering_by_density_of_states_microvolt_per_K": {"600 K": 741, "900 K": 496}, "undoped_seebeck_coefficient_by_axis_microvolt_per_K": {"best conducting": {"600 K": 321, "900 K": 212}, "second": {"600 K": -47, "900 K": -52}, "third": {"600 K": 208, "900 K": 178}}, "undoped_conductivity_over_relaxation_time_1e18_per_ohm_m_s": {"600 K": 0.00056, "900 K": 0.021}, "undoped_conductivity_over_relaxation_time_by_axis_1e18_per_ohm_m_s": {"best conducting": {"600 K": 0.00081, "900 K": 0.031}, "second": {"600 K": 0.00051, "900 K": 0.019}, "third": {"600 K": 0.00035, "900 K": 0.014}}, "undoped_carriers_of_each_sign_per_cm3": {"600 K": 5700000000000000.0, "900 K": 2.7e+17}, "fermi_level_above_the_conduction_band_bottom_eV": {"300 K": [-0.1, -0.04, 0.03, 0.17], "600 K": [-0.27, -0.15, -0.03, 0.15], "900 K": [-0.46, -0.28, -0.1, 0.12]}, "conductivity_mass_in_electron_masses": {"300 K": [0.62, 0.63, 0.66, 0.98], "600 K": [0.8, 0.8, 0.83, 1.1], "900 K": [0.99, 0.99, 1.0, 1.3]}, "seebeck_mass_in_electron_masses": {"300 K": [1.7, 1.7, 1.7, 1.6], "600 K": [1.7, 1.7, 1.7, 1.6], "900 K": [1.7, 1.7, 1.7, 1.6]}, "highest_power_factor_over_relaxation_time_1e10_W_per_m_K2_s": {"300 K": 14, "600 K": 29, "900 K": 39}, "doping_at_that_power_factor_per_cm3": {"300 K": 2e+20, "600 K": 3e+20, "900 K": 5e+20}, "seebeck_coefficient_at_that_power_factor_microvolt_per_K": {"300 K": -144, "600 K": -169, "900 K": -178}, "gap_of_these_bands_eV": 0.96}, "ground_state": {"method": "r²SCAN", "program": "dft", "energy_above_hull_meV_per_atom": 0, "magnetic_order": "none"}, "notes_on_the_results": {"notes": ["The undoped crystal's own electrons and holes change the coefficient by 10 μV/K or more up to 10¹⁸ per cm³ at 900 K, and the second set's often at heavier doping and lower temperature too. Those values hang on the gap, and on giving electrons and holes the same relaxation time. r²SCAN usually makes a gap too narrow. HSE06 gives these bands a gap of 1.44 eV.", "The bands have a gap of 0.96 eV, against a gap of 0.97 eV without spin–orbit coupling.", "Within 0.3 eV of their bottom, the conduction bands have minima at a point near k = (0.38, 0.32, −0.38) (4 valleys), at the zone-boundary point k = (1, 0, −0.5) (one valley, 0.13 eV higher), at a point near k = (0.5, 0, 0.36) (2 valleys, 0.21 eV higher), at a point near k = (0.98, 0.12, −0.5) (2 valleys, with one spin, 0.28 eV higher) and further off at other points. Here k is in the reciprocal axes of the conventional cell. Valleys with a barrier of under 15 meV between them count as one. Where the coupling parts the spins, a valley that is named for a point may lie beside it.", "The undoped values hang on the gap, and the coefficient above all on the assumption that electrons and holes have the same relaxation time. At 600 K they hold only for a perfect crystal, since a real one's defects can outnumber so few carriers. At 300 K the gap is too wide for the sums to give them.", "The remaining notes are on the crystal's structure and ground state.", "At its size, the gap in r²SCAN is typically 20 to 40% too narrow, by our tests, and can be under half the real one."]}, "run_times": {"this_property": ["r²SCAN+SOC single point with band energies, 3 runs (14 atoms, 72 k-points): from 39 s (bands at 45 k-points) to 2.1 min (bands at 237 k-points) on 16 vCPUs (AMD EPYC), summing to 4.8 min.", "BoltzTraP2, band interpolation and Boltzmann transport (14 atoms, 22 bands, 458 irreducible k-points): 10 s on 4 vCPUs (AMD EPYC).", "BoltzTraP2, band interpolation and search for valleys (14 atoms, 22 bands, 458 irreducible k-points): 5 s on 4 vCPUs (AMD EPYC).", "Together these used 79 vCPU-minutes."]}}